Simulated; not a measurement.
{"material": "amorphous Sb₃₆Te₃₈Se₂₆", "nominal_atomic_percent": {"Sb": 36.0, "Se": 26.0, "Te": 38.0}, "how_its_cells_were_made": "A learned potential (a NEP) cooled 6 melts of about 100 atoms (starting temperature 1200 K) at 0.7 to 2.1 K/ps, under 0.3 GPa, and another, PET-MAD, annealed them. VASP, in r²SCAN+rVV10 without spin, then relaxed each glass's atoms and volume at 0 K. The melts were cooled under a load, which was chosen to bring six trial glasses near their measured densities. So fast a quench leaves more disorder than a real glass has, and the composition may really crystallise or unmix.", "cells": 6, "density": {"method": "The volume that VASP's r²SCAN+rVV10 gave after the learned potential's quench.", "known_error": "It was about 4% under the measured density in 32 chalcogenide glasses and films.", "g_per_cm3": 5.64}, "thermal_conductivity": {"method": "Calculated by the harmonic theory of Allen and Feldman, in r²SCAN+rVV10 without spin, by our plane-wave PAW DFT code. That relaxed each cell's atoms again at its volume, to 0.003 eV/Å, and found its force constants by perturbation theory, at 300 eV and Γ. They were interpolated to 4×4×4 wavevectors, with the long-ranged forces of the Born charges. Those forces are left out in cells 4, 5 and 6, where the filled and empty levels at that k-point, which may be a defect's, lie within 0.5 eV, and the levels there are smeared by 0.05 eV. A mode's diffusivity sums its couplings to the others by the heat flux, and we gave that sum's delta function a Gaussian's standard deviation of 0.28 to 0.3 meV, which is four spacings of the lower half of the modes. The modes have Bose–Einstein statistics, and the structure is frozen at every temperature. Anharmonicity, the long free paths of sound waves, any electrons' heat and a film's interfaces are left out.", "known_error": "It usually reads low, and it failed its check on changes. For about 35 chalcogenide glasses and films at room temperature, it gave a median of about 0.75 of the measured value, and 0.6 to 1.15 for eight in ten. Most bulk selenides read about 0.7, as did Ge₂Sb₂Te₅, the best-measured film, while one laboratory's films and two Te-rich glasses mostly read high. It followed the changes among bulk Ge–Ga–Se glasses, but among like tellurides it did worse than assuming none. Other temperatures are unchecked, and many such glasses soften or crystallise below 600 K.", "numerical_tests": "In tests on about ten chalcogenide cells, another k-point moved the value at 300 K by up to 4%, and the recommended 500 eV by about 1% at most. Leaving out the Born charges' forces lowered it by 2 to 6%. VASP's force constants, with our own sum, gave 7% more in one cell. Twice the atoms moved GeSe₂'s by −1 ± 3%.", "cautions": ["Some of these results are doubtful; see the notes after them."], "at_300_k_w_per_m_k": 0.166, "its_standard_error_over_the_cells": 0.004, "by_cell_at_300_k_w_per_m_k": {"1": 0.159, "2": 0.179, "3": 0.164, "4": 0.155, "5": 0.176, "6": 0.164}, "thermal_diffusivity_at_300_k_mm2_per_s": 0.137, "by_temperature_w_per_m_k": {"100 K": 0.154, "150 K": 0.161, "200 K": 0.164, "250 K": 0.166, "300 K": 0.166, "400 K": 0.167, "500 K": 0.167, "600 K": 0.168}, "notes_on_the_results": {"cautions": ["In cell 4, some interpolated modes away from Γ are imaginary, and are left out."]}}, "minimum_thermal_conductivity": {"method": "Cahill and Pohl's formula, for comparison, with the speeds of sound from Voigt's averages of VASP's r²SCAN+rVV10 elastic constants. For those a learned potential proposed how the ions follow a strain.", "known_error": "It reads high. For about 35 chalcogenides, the value at 300 K was a median 1.3 times the measured one, and 1.1 to 2.1 for eight in ten. Such cells' Young's moduli average about 14% under the measured ones, so the speeds are probably a little low.", "longitudinal_and_transverse_speeds_km_per_s": [2.25, 1.21], "at_300_k_w_per_m_k": 0.25, "at_high_temperature_w_per_m_k": 0.25}, "thermodynamics": {"method": "Our harmonic sums over the same r²SCAN+rVV10 modes of our DFT code, at constant volume.", "known_error": "They weren't checked against measurements. They leave out anharmonicity, expansion, the glass transition and the configurational entropy.", "heat_capacity_j_per_g_k": {"100 K": 0.181, "150 K": 0.201, "200 K": 0.209, "250 K": 0.213, "300 K": 0.216, "400 K": 0.218, "500 K": 0.219, "600 K": 0.22}, "vibrational_entropy_at_300_k_j_per_k_and_mole_of_atoms": 48.5, "zero_point_energy_mev_per_atom": 18.6}, "vibrations": {"method": "Our sums over the same harmonic r²SCAN+rVV10 modes and Allen–Feldman diffusivities of our DFT code, with the cells pooled. A participation ratio is 1 where all atoms share a mode's energy equally.", "known_error": "They weren't checked against measurements. In four cells of various glasses, VASP's wavenumbers agreed within about 5 cm⁻¹ (root mean square). So small a cell describes the lowest band poorly, and overstates a localised mode's participation ratio.", "columns": ["per cent of the modes", "their mean diffusivity in mm²/s", "per cent of the conductivity at 300 K", "their mean participation ratio at Γ", "per cent of the infrared intensity at Γ, by the Born charges of cells 1, 2 and 3"], "by_wavenumber_per_cm": {"0 to 20": [3.4, 0.49, 12.5, 0.41, 1.1], "20 to 40": [11.7, 0.285, 25.0, 0.5, 4.2], "40 to 60": [15.5, 0.196, 22.6, 0.5, 6.8], "60 to 80": [14.8, 0.145, 15.9, 0.46, 10.5], "80 to 100": [11.3, 0.101, 8.4, 0.35, 12.3], "100 to 120": [7.8, 0.077, 4.4, 0.22, 13.5], "120 to 140": [6.6, 0.061, 2.9, 0.19, 12.2], "140 to 160": [10.1, 0.059, 4.3, 0.25, 15.9], "160 to 180": [8.5, 0.044, 2.7, 0.18, 10.7], "180 to 200": [5.0, 0.024, 0.9, 0.11, 7.7], "200 to 220": [4.8, 0.015, 0.5, 0.08, 4.3], "220 to 240": [0.6, 0.002, 0.0, 0.03, 0.8]}}, "dielectric_response": {"method": "Perturbation theory in r²SCAN+rVV10 by our DFT code, on one shifted k-point, with the ions' part from the harmonic modes at Γ. One soft mode can dominate that part in a cell, so these are medians over cells 1, 2 and 3.", "known_error": "These weren't checked against measurements, and defect levels in a quenched cell's gap can inflate them. In 99 chalcogenide cells the electronic constant was a median 6% above that of a method in VASP, and the static one 9%. In cells 1, 2 and 3, the program warned that the k-points may be too few for this response.", "electronic_dielectric_constant": 15.9, "static_dielectric_constant": 43.3, "mean_born_charges_e": {"Sb": 3.6, "Se": -2.58, "Te": -1.64}}, "notes_on_the_results": {"remarks": ["1 of the 6 melts showed Bragg peaks at first, and ended amorphous only when cooled again, faster."]}, "run_times": ["r²SCAN+rVV10 relaxation, perturbation theory with a field and Allen–Feldman sums in our DFT code, 3 runs (100 atoms): 2,985 to 3,454 s each on 16 vCPUs (AMD EPYC).", "r²SCAN+rVV10 relaxation, perturbation theory and Allen–Feldman sums in our DFT code, 3 runs (100 atoms): 2,933 to 3,094 s each on 16 vCPUs (AMD EPYC)."]}